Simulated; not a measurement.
{"formula": "NaYO2", "space_group": "C2/c", "property": "band gap under pressure", "method": {"name": "r²SCAN, from cells of slightly less and more volume with the shape and atoms relaxed, at 0 K", "program": "dft", "known_error": "In our tests of r²SCAN on nine mostly stiff crystals without moments, the gap's dE/d ln V was on average 1.0 eV from the measured one and its dE/dP 7 meV per GPa, though a soft crystal's error per GPa can be many times that."}, "notes": ["The remaining notes are on the crystal's structure and ground state.", "The gap in r²SCAN is typically 20 to 30% too narrow, by our tests."], "caution": "Some of these results are doubtful; see the notes after them.", "values": {"gap_slope_with_pressure_meV_per_GPa": null, "gap_slope_with_log_volume_eV": null, "least_direct_gap_slope_with_log_volume_eV": null, "hydrostatic_bulk_modulus_GPa": 95.4}, "structure": {"cell": {"a": 6.62, "b": 13.194, "c": 5.931, "beta": 122.95}, "sites": [["Na", "4e", 0, 0.0557, 0.25], ["Na", "4e", 0, 0.8196, 0.25], ["Y", "4e", 0, 0.3068, 0.25], ["Y", "4e", 0, 0.5673, 0.25], ["O", "8f", 0.2072, 0.4366, 0.2082], ["O", "8f", 0.2294, 0.3119, 0.7096]], "relaxed_in": "r²SCAN", "starting_structure": "a measured one from the Crystallography Open Database"}, "ground_state": {"method": "r²SCAN", "program": "dft", "energy_above_hull_meV_per_atom": 0, "band_gap_eV": 5.07, "magnetic_order": "none"}, "notes_on_the_results": {"notes": ["With 2% less and more volume (steps of 0.02 in ln V), and the shape and atoms relaxed, the pressure changes by +1.99 and −1.82 GPa, which is a bulk modulus of 95.4 GPa. Each 1% of volume changes a by 0.21%, b by 0.19% and c by 0.39%, and the angles too.", "The r²SCAN gap changes by −38 meV when squeezed and by −162 meV when stretched. Those make no single slope. The squeezed side alone gives a dE/d ln V of 1.90 eV and the stretched side −8.08, and neither counts as a result.", "The least direct gap changes by +40 meV when squeezed and by −173 meV when stretched. Those make no single slope. The squeezed side alone gives a dE/d ln V of −1.99 eV and the stretched side −8.65, and neither counts as a result."]}, "run_times": {"this_property": ["r²SCAN relaxation in a fixed cell, 7 runs (16 atoms, 180 k-points): from 10 s (1 step) to 34 s (4 steps) on 16 vCPUs, summing to 2.4 min.", "r²SCAN single point with band energies, 3 runs (16 atoms, bands at 60 k-points): from 5 s to 7 s (both of those: 45 k-points) on 16 vCPUs (AMD EPYC), summing to 19 s.", "Together these used 43 vCPU-minutes."]}}